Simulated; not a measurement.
{"formula": "Ti2VPt", "space_group": "P4/mmm", "property": "altermagnetism and spin splitting", "method": {"name": "r²SCAN", "program": "dft", "known_error": "Its classing of a given order agreed with a second analysis for all 137 antiferromagnets in our tests, so it is as sure as the calculated order and structure."}, "notes": ["In the calculated order, spins are opposed in half of the V–V pairs at 3.15 Å and in half at 4.46 Å. The real crystal's pattern can be another.", "The values leave out spin–orbit coupling.", "The remaining notes are on the crystal's structure and ground state.", "r²SCAN can give a metal moments that are too large, or that the real one lacks, and can choose the wrong order."], "caution": "The crystal's structure or ground state is in some doubt; see the notes after the results.", "values": {"is_altermagnet": false, "largest_spin_moment_within_a_sphere_μB": 1.34}, "structure": {"cell": {"a": 3.152, "c": 6.19}, "sites": [["Ti", "2g", 0, 0, 0.2442], ["V", "1c", 0.5, 0.5, 0], ["Pt", "1d", 0.5, 0.5, 0.5]], "relaxed_in": "r²SCAN", "starting_structure": "a calculated one from the Alexandria database"}, "ground_state": {"method": "r²SCAN", "program": "dft", "energy_above_hull_meV_per_atom": 54, "magnetic_order": "antiferromagnetic"}, "notes_on_the_results": {"notes": ["It isn't an altermagnet, since a translation takes one spin's atoms to the other's, which makes the two spins' bands the same at every k-point. None of the orders that were searched is one.", "The remaining notes are on the crystal's structure and ground state.", "The crystal lies 54 meV per atom above another structure of this formula, one from OQMD in space group Ama2.", "In its magnetic order, a distortion shifts atoms by up to 0.04 Å, which is averaged out in the structure that is given."]}}